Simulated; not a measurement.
{"subject": "A step of wet etching: the Si–O bond of SiH₂(OSiH₃)–OSiH₃, attacked in water by water, with 3 further water molecules", "context": "The cluster is a free molecule that stands for one site of hydrogen silsesquioxane, with no lattice to hold it. The etchant is met in rinses and every aqueous bath. Clusters and etchants are crossed systematically, so this needn't be a workable etch, and one step's rate isn't a film's etch rate.", "cluster_smiles": "[SiH3]O[SiH2:1][O:2][SiH3]", "etchant_smiles": "[OH2:3]", "numbered_atoms": "1 is the centre, 2 leaves it, and 3 or an atom like it attacks. Protons on N, O, S and halogens are free to move, so the names are of the starting forms.", "total_charge": 0, "method": {"search": "A learned potential (OrbMol-v2), with a correction for the solvent that we fitted to DFT, searched at random for the complexes, intermediates and saddles, with protons passing directly or by way of the other molecules. It kept only paths on which the named etchant breaks the named bond, though a water may bind the centre too, and which leave the cluster's other bonds whole. So an attack by another of the molecules, on another bond or on a capping group may be faster. Most of that search ran on a quicker network that we taught to copy the potential, which then refined the lowest. All structures are closed shells, so no path by way of radicals, or of the solid's own electrons and holes, was searched.", "structures_and_vibrations": "B3LYP-D4 in PySCF, in a C-PCM continuum of water with SMD's radii (but at least 2 Å for metals), then converged the lowest candidates, followed each saddle downhill to both its ends by relaxations in short steps, and gave the vibrations, by differences of its forces. Its basis is def2-SVP on H to F, and def2-TZVP on heavier atoms without the main groups' f functions, with diffuse functions on N, chalcogens and halogens. Every structure, vibration and energy here is from DFT or beyond. ", "energies": "Final energies are single points by PySCF, in the def2-TZVPD basis with density fitting, in SMD's continuum of water at 25 °C, with SMD18's radii for Br and I and at least 2 Å for each metal. Elements past Kr have def2's scalar-relativistic core potentials, and there is no other relativity, no spin–orbit coupling and no counterpoise correction. The second continuum is C-PCM, with 1.2 times the van der Waals radii (1.32 Å for H, and at least 2.4 Å for metals) and no surface tensions. The values in a vacuum are on the same structures. There most ions with two or more negative charges don't bind their last electrons, which only the basis holds in. CCSD(T) is a composite estimate of its basis limit in a vacuum, with ωB97M-V's solvation energy added: Hartree–Fock in quadruple zeta, MP2's correlation extrapolated from triple and quadruple zeta (both by PySCF), and Psi4's DLPNO-CCSD(T) less its local MP2 in triple zeta, with its normal cut-offs, but for a tight one on pairs and looser ones on triples. The bases are jun-cc-pV(n+d)Z for H, B to F and Al to Cl, cc-pwCVnZ for the d block, and aug-cc-pwCVnZ less its highest diffuse shell for the heavier p block, with core potentials from Cu on. The d block's outer cores and the heavier p block's d shells are correlated, and other cores are frozen. On 14 small reactions of ours, the local approximation was 0.014 eV (0.6% of their mean size) from canonical CCSD(T) on average, and at most 0.04 eV (3%), and bound every complex a little too weakly. ωB97M-V was repeated in def2-QZVPPD, as a check of the basis. Psi4 repeated ωB97M-V as a second code, with PCMSolver's IEF-PCM on the same spheres, in the median of five tilings. It began from PySCF's orbitals in a small basis, and took from PySCF SMD's surface tensions and any core potentials' integrals.", "charges_and_bond_orders": "Charges, Wiberg's bond orders (both in intrinsic atomic orbitals) and frontier levels are ωB97M-V's in SMD. Atoms are numbered by their lines in that point's own structure, and angles are in degrees.", "free_energies": "A free energy adds to each method's energy the zero-point and thermal terms of a rigid rotor and harmonic oscillator, with Grimme's free-rotor entropy for soft modes, at 1 mol/L. Each state is the lowest arrangement that was found for it, with no symmetry number or entropy of conformers, so values are for one bond. Changes of conformer and of hydrogen bonds, the moves of protons away from an intermediate's centre or within the reactants' and products' complexes, and a metal's uptake of water are all taken to be fast.", "barriers_and_rates": "The barrier is the largest rise in free energy along the path, from the separate reactants, their complex, or any intermediate that is reached before that rise's top. B3LYP-D4, with estimated thermal terms, judges which minima off the path are so reached. But where such a minimum seemed deep enough to raise the barrier, and its way in lay within about 30 kJ/mol of that top, ωB97M-V at 25 °C settles it for all methods. Every method's barrier is along the path that is lowest by ωB97M-V, which needn't be its own lowest. Rates are Eyring's, with no tunnelling or recrossing. The continuum is that of pure water at 25 °C at every temperature, which is a rough stand-in for a hot or concentrated bath, and its own entropy is counted in the energy. Bringing molecules together costs a gas's entropy here, so a barrier from the separate reactants probably grows too fast with temperature, by roughly 15 kJ/mol in 100 K, and these rates give no reliable activation energy."}, "known_errors": "These calculations missed their check against measurements, in every method. On 31 measured rates of molecules in water, ωB97M-V's barriers are 13 kJ/mol (17%) off on average, which is over a hundredfold in rate. It orders 49 of 53 clearly different pairs of molecules' rates rightly, but its differences are about as far off as the measured ones are large. Against 19 etch rates of Si, Ge and their compounds, each taken as one site's barrier, it's 27 kJ/mol (30%) off, and orders only 16 of 21 clear pairs rightly, so it doesn't predict selectivities. Its 22 activation energies are 30 kJ/mol (51%) too low on average. No molecule tested an oxidation, fluoride's attack on Si, or any bond of Si or Ge but Si–O, and nothing tested HfO₂, ZrO₂, a low-k film or any III–V compound but AlN. For Si–O bonds, ωB97M-V's barriers are 13 kJ/mol (19%) too high on average for four methylsiloxanes with H₃O⁺ and OH⁻, but 30 (30%) too low against six etch rates of silica. In our own tests, three new searches in place of the one, with an earlier and less thorough way of following them up, moved 102 barriers by 4 kJ/mol (6%) on average, 13 of them by over 10, and by at most 26. Converging and vibrating the structures again in a triple-zeta basis on every atom moved 21 smaller cases' barriers by 1.2 kJ/mol (1.4%) on average, and by at most 4. The forces leave out the grid's response. Adding it, on a finer grid, moved 34 structures' free energies by 0.3 kJ/mol on average (0.4% of a typical barrier), and by at most 3.", "separate_reactants": {"about": "The zero of every level is the cluster alone at 1 mol/L, and the etchant together with its waters at 13.8 mol/L, which is pure water's 55.3 shared among such clusters, each in the continuum.", "cluster": {"centre": "Si3", "centre's_charge": 1.41, "centre's_neighbours": [{"atoms": "Si3–O4", "group": "O(Si), which leaves", "length_ang": 1.635, "bond_order": 0.73, "charge": -1.02, "hydrogen_bonds_accepted": 0}, {"atoms": "Si3–O2", "group": "O(Si)", "length_ang": 1.636, "bond_order": 0.73, "charge": -1.02, "hydrogen_bonds_accepted": 0, "angle_from_the_leaving_atom": 110}, {"atoms": "Si3–H9", "group": "H", "length_ang": 1.476, "bond_order": 0.88, "charge": -0.2, "angle_from_the_leaving_atom": 108}, {"atoms": "Si3–H10", "group": "H", "length_ang": 1.477, "bond_order": 0.87, "charge": -0.2, "angle_from_the_leaving_atom": 110}], "highest_filled_eV": -10.707, "lowest_empty_eV": 0.926}, "etchant_with_its_waters": {"molecules": "4 H₂O", "highest_filled_eV": -11.552}}, "mechanism": "associative: the centre takes a new group, and the bond breaks afterwards", "lowest_path_found": [{"point": "the reactants' complex", "molecules": "Si₃H₈O₂ + 4 H₂O", "free_energy_at_25_C_kJ_per_mol": {"ωB97M-V": 26.7, "PBE0-D3(BJ)": 24.4, "r²SCAN-D4": 24.4, "LC-ωPBE-D3(BJ)": 26.5, "CCSD(T)": 29.2, "ωB97M-V in C-PCM": 32.7}, "energy_without_thermal_terms_by_ωB97M-V_kJ_per_mol": -21.1, "centre": "Si3", "centre's_charge": 1.37, "centre's_neighbours": [{"atoms": "Si3–O4", "group": "O(Si), which leaves", "length_ang": 1.643, "bond_order": 0.73, "charge": -1.01, "hydrogen_bonds_accepted": 1}, {"atoms": "Si3–O2", "group": "O(Si)", "length_ang": 1.645, "bond_order": 0.72, "charge": -1.01, "hydrogen_bonds_accepted": 1, "angle_from_the_leaving_atom": 110}, {"atoms": "Si3–H13", "group": "H", "length_ang": 1.478, "bond_order": 0.87, "charge": -0.19, "angle_from_the_leaving_atom": 109}, {"atoms": "Si3–H14", "group": "H", "length_ang": 1.47, "bond_order": 0.9, "charge": -0.17, "angle_from_the_leaving_atom": 108}]}, {"point": "saddle 1", "what": "Between the two ends of its descents, Si3–O7 forms.", "unstable_mode_per_cm": "26i", "that_mode_mostly_changes": ["Si3–O7"], "free_energy_at_25_C_kJ_per_mol": {"ωB97M-V": 39.9, "PBE0-D3(BJ)": 43.5, "r²SCAN-D4": 43.1, "LC-ωPBE-D3(BJ)": 39.9, "CCSD(T)": 44.4, "ωB97M-V in C-PCM": 46.2}, "energy_without_thermal_terms_by_ωB97M-V_kJ_per_mol": 2.0, "note": "By ωB97M-V, with the thermal terms, it lies under a neighbouring minimum, and so is no barrier from that side.", "centre": "Si3", "centre's_charge": 1.33, "centre's_neighbours": [{"atoms": "Si3–O4", "group": "O(Si), which leaves", "length_ang": 1.657, "bond_order": 0.7, "charge": -1.01, "hydrogen_bonds_accepted": 0}, {"atoms": "Si3–O2", "group": "O(Si)", "length_ang": 1.717, "bond_order": 0.6, "charge": -1.01, "hydrogen_bonds_accepted": 1, "angle_from_the_leaving_atom": 100}, {"atoms": "Si3–O7", "group": "OH₂", "length_ang": 2.232, "bond_order": 0.25, "charge": -0.75, "hydrogen_bonds_accepted": 0, "angle_from_the_leaving_atom": 84}, {"atoms": "Si3–H13", "group": "H", "length_ang": 1.47, "bond_order": 0.87, "charge": -0.2, "angle_from_the_leaving_atom": 115}, {"atoms": "Si3–H14", "group": "H", "length_ang": 1.474, "bond_order": 0.87, "charge": -0.2, "angle_from_the_leaving_atom": 115}]}, {"point": "intermediate 1", "what": "an adduct", "molecules": "Si₃H₁₀O₃ + 3 H₂O", "free_energy_at_25_C_kJ_per_mol": {"ωB97M-V": 44.8, "PBE0-D3(BJ)": 47.8, "r²SCAN-D4": 44.4, "LC-ωPBE-D3(BJ)": 48.8, "CCSD(T)": 50.9, "ωB97M-V in C-PCM": 47.7}, "energy_without_thermal_terms_by_ωB97M-V_kJ_per_mol": -10.6, "centre": "Si3", "centre's_charge": 1.35, "centre's_neighbours": [{"atoms": "Si3–O4", "group": "O(Si), which leaves", "length_ang": 1.706, "bond_order": 0.61, "charge": -1.03, "hydrogen_bonds_accepted": 0}, {"atoms": "Si3–O2", "group": "O(Si)", "length_ang": 1.681, "bond_order": 0.67, "charge": -1.0, "hydrogen_bonds_accepted": 1, "angle_from_the_leaving_atom": 98}, {"atoms": "Si3–O9", "group": "OH₂", "length_ang": 2.178, "bond_order": 0.27, "charge": -0.73, "hydrogen_bonds_accepted": 0, "angle_from_the_leaving_atom": 175}, {"atoms": "Si3–H13", "group": "H", "length_ang": 1.471, "bond_order": 0.87, "charge": -0.2, "angle_from_the_leaving_atom": 98}, {"atoms": "Si3–H14", "group": "H", "length_ang": 1.475, "bond_order": 0.86, "charge": -0.21, "angle_from_the_leaving_atom": 99}], "imaginary_modes_counted_as_real_per_cm": ["15i"]}, {"point": "saddle 2", "what": "Between the two ends of its descents, H21 moves from O7 to O6.", "unstable_mode_per_cm": "448i", "that_mode_mostly_changes": ["O6–H21", "O7–H21"], "free_energy_at_25_C_kJ_per_mol": {"ωB97M-V": 76.1, "PBE0-D3(BJ)": 69.0, "r²SCAN-D4": 62.1, "LC-ωPBE-D3(BJ)": 72.9, "CCSD(T)": 86.8, "ωB97M-V in C-PCM": 82.5}, "energy_without_thermal_terms_by_ωB97M-V_kJ_per_mol": 30.3, "centre": "Si3", "centre's_charge": 1.36, "centre's_neighbours": [{"atoms": "Si3–O4", "group": "O(Si), which leaves", "length_ang": 1.774, "bond_order": 0.54, "charge": -1.06, "hydrogen_bonds_accepted": 0}, {"atoms": "Si3–O2", "group": "O(Si)", "length_ang": 1.796, "bond_order": 0.51, "charge": -1.02, "hydrogen_bonds_accepted": 1, "angle_from_the_leaving_atom": 175}, {"atoms": "Si3–O7", "group": "OH₂", "length_ang": 1.752, "bond_order": 0.56, "charge": -0.76, "hydrogen_bonds_accepted": 0, "angle_from_the_leaving_atom": 88}, {"atoms": "Si3–H13", "group": "H", "length_ang": 1.488, "bond_order": 0.84, "charge": -0.24, "angle_from_the_leaving_atom": 93}, {"atoms": "Si3–H14", "group": "H", "length_ang": 1.488, "bond_order": 0.84, "charge": -0.23, "angle_from_the_leaving_atom": 91}], "other_changing_bonds": [{"atoms": "O6–H21", "length_ang": 1.212, "bond_order": 0.41}, {"atoms": "O7–H21", "length_ang": 1.197, "bond_order": 0.42}]}, {"point": "intermediate 2", "what": "an adduct", "molecules": "Si₃H₉O₃⁻ + H₃O⁺ + 2 H₂O", "free_energy_at_25_C_kJ_per_mol": {"ωB97M-V": 74.5, "PBE0-D3(BJ)": 67.9, "r²SCAN-D4": 62.3, "LC-ωPBE-D3(BJ)": 73.3, "CCSD(T)": 84.6, "ωB97M-V in C-PCM": 83.5}, "energy_without_thermal_terms_by_ωB97M-V_kJ_per_mol": 22.6, "centre": "Si3", "centre's_charge": 1.35, "centre's_neighbours": [{"atoms": "Si3–O4", "group": "O(Si), which leaves", "length_ang": 1.89, "bond_order": 0.43, "charge": -0.97, "hydrogen_bonds_accepted": 1}, {"atoms": "Si3–O2", "group": "O(Si)", "length_ang": 1.765, "bond_order": 0.56, "charge": -1.04, "hydrogen_bonds_accepted": 0, "angle_from_the_leaving_atom": 179}, {"atoms": "Si3–O8", "group": "OH", "length_ang": 1.704, "bond_order": 0.66, "charge": -0.88, "hydrogen_bonds_accepted": 1, "angle_from_the_leaving_atom": 88}, {"atoms": "Si3–H13", "group": "H", "length_ang": 1.488, "bond_order": 0.83, "charge": -0.23, "angle_from_the_leaving_atom": 87}, {"atoms": "Si3–H14", "group": "H", "length_ang": 1.487, "bond_order": 0.83, "charge": -0.24, "angle_from_the_leaving_atom": 86}]}, {"point": "saddle 3", "what": "Between the two ends of its descents, Si3–O4 breaks and H20 moves from O7 to O4.", "unstable_mode_per_cm": "361i", "that_mode_mostly_changes": ["O4–H20", "O7–H20"], "free_energy_at_25_C_kJ_per_mol": {"ωB97M-V": 68.8, "PBE0-D3(BJ)": 62.2, "r²SCAN-D4": 56.6, "LC-ωPBE-D3(BJ)": 67.2, "CCSD(T)": 79.0, "ωB97M-V in C-PCM": 76.3}, "energy_without_thermal_terms_by_ωB97M-V_kJ_per_mol": 22.6, "note": "By ωB97M-V, with the thermal terms, it lies under a neighbouring minimum, and so is no barrier from that side.", "centre": "Si3", "centre's_charge": 1.35, "centre's_neighbours": [{"atoms": "Si3–O4", "group": "O(Si), which leaves", "length_ang": 1.933, "bond_order": 0.39, "charge": -0.95, "hydrogen_bonds_accepted": 1}, {"atoms": "Si3–O2", "group": "O(Si)", "length_ang": 1.751, "bond_order": 0.57, "charge": -1.04, "hydrogen_bonds_accepted": 0, "angle_from_the_leaving_atom": 178}, {"atoms": "Si3–O8", "group": "OH", "length_ang": 1.7, "bond_order": 0.67, "charge": -0.88, "hydrogen_bonds_accepted": 1, "angle_from_the_leaving_atom": 87}, {"atoms": "Si3–H13", "group": "H", "length_ang": 1.484, "bond_order": 0.83, "charge": -0.24, "angle_from_the_leaving_atom": 85}, {"atoms": "Si3–H14", "group": "H", "length_ang": 1.484, "bond_order": 0.83, "charge": -0.23, "angle_from_the_leaving_atom": 86}], "other_changing_bonds": [{"atoms": "O4–H20", "length_ang": 1.273, "bond_order": 0.35}, {"atoms": "O7–H20", "length_ang": 1.149, "bond_order": 0.48}]}, {"point": "the products' complex", "molecules": "Si₂H₆O₂ + SiH₄O + 3 H₂O", "free_energy_at_25_C_kJ_per_mol": {"ωB97M-V": 31.0, "PBE0-D3(BJ)": 25.8, "r²SCAN-D4": 25.4, "LC-ωPBE-D3(BJ)": 29.9, "CCSD(T)": 36.5, "ωB97M-V in C-PCM": 33.3}, "energy_without_thermal_terms_by_ωB97M-V_kJ_per_mol": -20.0, "centre": "Si3", "centre's_charge": 1.38, "centre's_neighbours": [{"atoms": "Si3–O4", "group": "OH(Si), which leaves", "length_ang": 4.138, "bond_order": 0, "charge": -0.91, "hydrogen_bonds_accepted": 1}, {"atoms": "Si3–O2", "group": "O(Si)", "length_ang": 1.638, "bond_order": 0.72, "charge": -1.02, "hydrogen_bonds_accepted": 0}, {"atoms": "Si3–O7", "group": "OH", "length_ang": 1.643, "bond_order": 0.77, "charge": -0.91, "hydrogen_bonds_accepted": 1}, {"atoms": "Si3–H13", "group": "H", "length_ang": 1.475, "bond_order": 0.89, "charge": -0.19}, {"atoms": "Si3–H14", "group": "H", "length_ang": 1.482, "bond_order": 0.87, "charge": -0.2}]}], "barrier": {"at_25_C_kJ_per_mol": {"ωB97M-V": 76.1, "PBE0-D3(BJ)": 69.0, "r²SCAN-D4": 62.3, "LC-ωPBE-D3(BJ)": 73.3, "CCSD(T)": 86.8, "ωB97M-V in C-PCM": 83.5}, "range_over_the_methods_kJ_per_mol": 24.5, "that_range_as_percent_of_ωB97M-V's_barrier": 32, "by_ωB97M-V_it_runs": "from the separate reactants to saddle 2", "its_parts_by_ωB97M-V_kJ_per_mol": {"energy_in_a_vacuum": 58.3, "the_continuum": -27.9, "zero_point_energy": -1.6, "thermal_enthalpy": -2.8, "minus_T_times_entropy": 50.1}, "the_same_rise_by_the_structures'_B3LYP-D4_kJ_per_mol": 84.8, "the_same_rise_in_repeats_kJ_per_mol": {"ωB97M-V/def2-QZVPPD": 80.2, "ωB97M-V by Psi4": 75.5}}, "rates": [{"celsius": 25, "barrier_by_ωB97M-V_kJ_per_mol": 76.1, "log10_of_the_rate_per_second_in_pure_water": {"ωB97M-V": -0.5, "PBE0-D3(BJ)": 0.7, "r²SCAN-D4": 1.9, "LC-ωPBE-D3(BJ)": -0.1, "CCSD(T)": -2.4, "ωB97M-V in C-PCM": -1.8}}, {"celsius": 80, "barrier_by_ωB97M-V_kJ_per_mol": 85.7, "log10_of_the_rate_per_second_in_pure_water": {"ωB97M-V": 0.2, "PBE0-D3(BJ)": 1.2, "r²SCAN-D4": 2.2, "LC-ωPBE-D3(BJ)": 0.7, "CCSD(T)": -1.4, "ωB97M-V in C-PCM": -0.8}}, {"celsius": 160, "barrier_by_ωB97M-V_kJ_per_mol": 99.8, "log10_of_the_rate_per_second_in_pure_water": {"ωB97M-V": 0.9, "PBE0-D3(BJ)": 1.8, "r²SCAN-D4": 2.6, "LC-ωPBE-D3(BJ)": 1.3, "CCSD(T)": -0.4, "ωB97M-V in C-PCM": 0.1}}], "net_reaction": {"about": "That bond's reaction with the neutral reagent, between separate molecules in the continuum with no explicit water, each at 1 mol/L but for water, which is pure. Against eight measured equilibria, ωB97M-V's net reactions are 28 kJ/mol (109%) too favourable for the four in which HF replaces a borate's OH, and 6 (47%) off on average for the rest.", "smiles": "O + [SiH3]O[SiH2]O[SiH3] >> O[SiH2]O[SiH3] + O[SiH3]", "free_energy_at_25_C_kJ_per_mol": {"ωB97M-V": 3.7, "PBE0-D3(BJ)": 4.7, "r²SCAN-D4": 2.9, "LC-ωPBE-D3(BJ)": 6.5, "CCSD(T)": 6.2, "ωB97M-V in C-PCM": 3.8}, "energy_without_thermal_terms_by_ωB97M-V_kJ_per_mol": 17.4}, "other_saddles_or_held_points": {"about": "These are the structures' own B3LYP-D4 energies, with no thermal terms, above the reactants' complex. None is on the paths above.", "list": [{"between": ["the reactants' complex", "intermediate 2"], "is_a_saddle": true, "energy_kJ_per_mol": 61.9, "changing_bonds_ang": ["O–H 1.03", "O–H 1.30", "O–H 1.55", "O–H 1.14"]}, {"between": ["the products' complex", "intermediate 1"], "is_a_saddle": true, "energy_kJ_per_mol": 67.4, "changing_bonds_ang": ["Si–O 1.84", "O–H 1.54", "O–H 1.03", "O–H 1.23", "O–H 1.56", "O–H 1.02", "O–H 1.19"]}]}, "starts_in_the_search": 10292, "doubts": ["Some of these results are doubtful; see the notes after them."], "series": ["Si–OSiH₃, with OSiH₃ or H on the centre, in which what changes is the number of H groups on the centre", "SiH₂(OSiH₃)–OSiH₃ with each etchant"], "structures_ang": {"the separate cluster": ["Si 0.548 -2.071 0.782", "O 0.091 -0.633 1.444", "Si -0.015 0.991 1.271", "O 0.068 1.395 -0.311", "Si -0.510 1.224 -1.845", "H 1.959 -2.357 1.134", "H 0.407 -2.004 -0.694", "H -0.331 -3.131 1.326", "H 1.122 1.634 1.957", "H -1.312 1.419 1.835", "H 0.535 0.589 -2.682", "H -1.727 0.377 -1.837", "H -0.835 2.566 -2.381"], "the reactants' complex": ["Si -0.931 1.926 -2.001", "O -1.376 0.924 -0.754", "Si -1.448 0.876 0.889", "O 0.066 1.001 1.515", "Si 1.317 2.077 1.706", "O -0.821 -1.825 -1.711", "O 1.298 -1.695 1.442", "O 1.817 -1.138 -1.216", "O -0.829 -3.266 0.654", "H -1.930 3.009 -2.147", "H -0.875 1.102 -3.227", "H 0.401 2.505 -1.705", "H -2.266 2.008 1.371", "H -1.989 -0.437 1.274", "H 1.860 1.907 3.072", "H 2.359 1.777 0.699", "H 0.807 3.456 1.516", "H 0.861 -0.876 1.734", "H -0.902 -2.391 -0.905", "H 1.584 -1.482 0.520", "H 1.924 -0.184 -1.350", "H 0.890 -1.338 -1.497", "H -1.238 -0.983 -1.459", "H -0.053 -2.772 1.021", "H -0.526 -4.181 0.561"], "saddle 1": ["Si 0.534 -1.057 -3.114", "O 0.980 -0.567 -1.606", "Si 0.479 0.636 -0.488", "O -0.524 -0.268 0.473", "Si -1.020 -1.834 0.574", "O -2.788 2.562 0.794", "O -0.054 2.302 0.897", "O 0.566 1.393 3.416", "O 2.931 -2.222 -0.431", "H 1.550 -0.633 -4.109", "H 0.431 -2.536 -3.129", "H -0.779 -0.467 -3.479", "H 1.794 0.945 0.091", "H -0.203 1.562 -1.411", "H 0.111 -2.722 0.942", "H -2.062 -1.903 1.624", "H -1.590 -2.291 -0.718", "H -3.091 3.245 0.174", "H -3.146 1.734 0.436", "H 0.163 2.029 1.822", "H -1.033 2.437 0.883", "H 1.442 1.677 3.723", "H 0.636 0.427 3.345", "H 2.411 -2.811 0.138", "H 2.260 -1.640 -0.848"], "intermediate 1": ["Si -1.963 -0.993 -0.642", "O -0.473 -0.412 -0.183", "Si 0.024 0.045 1.357", "O -1.462 -0.186 2.162", "Si -2.681 0.663 2.848", "O 2.070 2.188 -1.568", "O 3.015 -1.650 -1.061", "O 1.122 -0.232 -2.495", "O 2.004 0.381 0.514", "H -3.029 0.004 -0.391", "H -1.862 -1.242 -2.099", "H -2.284 -2.261 0.053", "H 0.812 -0.968 2.075", "H 0.184 1.497 1.558", "H -2.542 0.666 4.327", "H -2.681 2.071 2.369", "H -3.976 0.033 2.493", "H 1.699 1.461 -2.118", "H 1.371 2.859 -1.531", "H 2.395 -1.328 -1.753", "H 2.704 -2.540 -0.838", "H 0.525 -0.296 -1.715", "H 0.583 -0.472 -3.265", "H 2.043 1.112 -0.153", "H 2.404 -0.400 0.058"], "saddle 2": ["Si -0.127 -0.228 -2.572", "O -0.445 0.239 -1.036", "Si 0.411 1.383 0.052", "O 1.314 2.392 1.198", "Si 0.855 3.317 2.459", "O 1.243 -2.351 0.213", "O 1.155 -0.017 0.797", "O -2.476 -1.031 0.182", "O -1.133 -3.353 -0.064", "H 1.214 -0.864 -2.690", "H -0.167 0.922 -3.515", "H -1.156 -1.216 -2.985", "H -0.903 1.839 0.580", "H 1.116 2.006 -1.100", "H -0.024 4.442 2.035", "H 2.064 3.892 3.103", "H 0.109 2.534 3.485", "H 1.748 -2.474 -0.607", "H 0.320 -2.760 0.064", "H 1.785 0.181 1.508", "H 1.171 -1.170 0.474", "H -3.285 -0.915 -0.339", "H -1.726 -2.555 -0.003", "H -1.781 -0.498 -0.289", "H -1.283 -3.717 -0.950"], "intermediate 2": ["Si 0.494 3.039 2.015", "O -0.571 2.417 0.954", "Si -0.632 1.059 -0.171", "O -0.692 -0.368 -1.409", "Si -1.759 -0.515 -2.652", "O 3.040 -1.131 -0.099", "O -0.649 -2.482 1.437", "O -1.469 0.053 0.921", "O 0.752 -2.241 -0.713", "H 0.227 2.563 3.402", "H 0.399 4.523 2.019", "H 1.894 2.661 1.672", "H -1.439 1.847 -1.140", "H 0.848 0.929 -0.232", "H -3.162 -0.359 -2.187", "H -1.509 0.502 -3.707", "H -1.595 -1.866 -3.245", "H -0.989 -1.553 1.332", "H 3.710 -1.178 -0.800", "H -0.164 -2.487 2.276", "H 0.304 -2.467 0.174", "H -1.674 0.516 1.747", "H 2.832 -0.185 -0.016", "H 1.660 -1.851 -0.497", "H 0.144 -1.427 -1.079"], "saddle 3": ["Si 3.413 0.370 1.468", "O 2.115 1.277 1.083", "Si 0.619 1.063 0.198", "O -1.015 0.862 -0.814", "Si -2.005 2.101 -1.271", "O 0.503 -2.708 -1.787", "O -1.696 -1.452 -1.012", "O -0.282 0.588 1.560", "O -1.823 -1.655 1.595", "H 3.235 -0.304 2.785", "H 3.659 -0.688 0.448", "H 4.620 1.232 1.554", "H 1.153 -0.012 -0.675", "H 0.569 2.493 -0.197", "H -2.363 2.954 -0.109", "H -1.354 2.956 -2.296", "H -3.240 1.512 -1.845", "H 0.549 -2.889 -2.739", "H -0.894 -1.968 -1.329", "H -1.384 -0.347 -0.966", "H -1.827 -1.682 -0.039", "H 0.245 0.620 2.373", "H -1.305 -0.812 1.671", "H -2.695 -1.458 1.970", "H 1.203 -2.054 -1.624"], "the products' complex": ["Si 0.042 -2.776 -0.271", "O -0.716 -1.466 0.375", "Si -2.099 -0.610 0.569", "O 1.638 1.163 0.706", "Si 1.903 0.101 1.947", "O 1.608 0.571 -1.975", "O -2.006 0.833 -0.211", "O -0.425 2.820 0.807", "O -1.017 0.731 -2.648", "H -0.925 -3.569 -1.070", "H 1.149 -2.319 -1.143", "H 0.586 -3.610 0.826", "H -2.280 -0.292 1.999", "H -3.220 -1.422 0.039", "H 3.007 0.588 2.815", "H 0.682 -0.058 2.774", "H 2.305 -1.198 1.359", "H 1.903 -0.347 -2.075", "H 1.652 0.747 -1.003", "H -1.693 0.833 -1.168", "H -1.098 2.169 0.489", "H -0.706 3.062 1.703", "H 0.895 1.830 0.796", "H -0.043 0.689 -2.455", "H -1.141 1.529 -3.185"]}, "notes_on_the_results": {"doubts": ["For saddle 1: the surface is so flat that the vibrations don't confirm it as a saddle."]}, "run_times": ["search by a learned potential (OrbMol-v2) plus a model of solvation (25 atoms): 794 s on 32 vCPUs (AMD EPYC).", "convergence of saddles, with the descents to their ends, by B3LYP-D4 in C-PCM water, in PySCF, 5 runs (25 atoms): 550 to 716 s each on 8 vCPUs (AMD EPYC, Intel Xeon).", "relaxation of the lowest candidates by B3LYP-D4 in C-PCM water, in PySCF, 4 runs (25 atoms): 253 to 497 s each on 8 vCPUs (AMD EPYC, Intel Xeon).", "vibrations by B3LYP-D4 in C-PCM water, in PySCF, 7 runs (25 atoms): 549 to 696 s each on 16 vCPUs (AMD EPYC, Intel Xeon).", "search by a learned potential (OrbMol-v2) plus a model of solvation, 2 runs (12 to 13 atoms): 119 to 287 s each on 16 vCPUs (AMD EPYC).", "relaxation of the lowest candidates by B3LYP-D4 in C-PCM water, in PySCF, 5 runs (3 to 13 atoms): 17 to 348 s each on 4 vCPUs (AMD EPYC).", "vibrations by B3LYP-D4 in C-PCM water, in PySCF, 5 runs (3 to 13 atoms): 7 to 270 s each on 4 vCPUs (AMD EPYC, Intel Xeon).", "search by a learned potential (OrbMol-v2) plus a model of solvation, 3 runs (3 to 10 atoms): 10 to 256 s each on 4 vCPUs (AMD EPYC).", "def2-TZVPD single points in PySCF, in four functionals in SMD water, and in ωB97M-V also in C-PCM and a vacuum, 12 runs (3 to 25 atoms): 18 to 603 s each on 4 vCPUs (AMD EPYC).", "ωB97M-V/def2-QZVPPD single point in SMD water, in PySCF, 7 runs (25 atoms): 170 to 304 s each on 16 vCPUs (AMD EPYC).", "ωB97M-V/def2-QZVPPD single point in SMD water, in PySCF, 2 runs (12 to 13 atoms): 51 to 73 s each on 4 vCPUs (AMD EPYC, Intel Xeon)."]}